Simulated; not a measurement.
{"formula": "Li4WO5", "space_group": "P-1", "property": "point defect", "of": {"defect": "N on O's site", "site": ["O", "2i", 0.1663, 0.8118, 0.5722]}, "method": {"name": "HSE06 supercell at one k-point, with the atoms held where r²SCAN left them after a search in PBEsol, and corrected for its size", "program": "VASP 6.6.1, with our DFT code for the band gap and the permittivities, and pydefect 0.10.1 for the correction"}, "notes": ["The remaining notes are on the crystal's structure and ground state.", "In a wide-gap oxide of Ti, V, Nb, Ta, Mo or W, the gap in r²SCAN is typically 0 to 15% below the measured edge of absorption, by our tests."], "caution": "Some of these results are doubtful; see the notes after them.", "values": {"host_band_gap_eV": 5.06, "stable_charges": null, "transition_levels": [{"charges": "+3/+2", "above_valence_band_eV": 1.07, "below_conduction_band_eV": 3.99}, {"charges": "+2/-1", "above_valence_band_eV": null, "below_conduction_band_eV": null}]}, "structure": {"cell": {"a": 5.059, "b": 5.094, "c": 7.703, "alpha": 108.5, "beta": 101.8, "gamma": 101.29}, "sites": [["Li", "1a", 0, 0, 0], ["Li", "1f", 0.5, 0, 0.5], ["Li", "2i", 0.0703, 0.1929, 0.6977], ["Li", "2i", 0.1945, 0.3846, 0.3893], ["Li", "2i", 0.2788, 0.5965, 0.0982], ["W", "2i", 0.3917, 0.7795, 0.7821], ["O", "2i", 0.0737, 0.6094, 0.8451], ["O", "2i", 0.1663, 0.8118, 0.5722], ["O", "2i", 0.2779, 0.0107, 0.249], ["O", "2i", 0.3684, 0.1752, 0.9583], ["O", "2i", 0.4494, 0.4313, 0.664]], "relaxed_in": "r²SCAN", "starting_structure": "a calculated one from the Open Quantum Materials Database"}, "ground_state": {"method": "r²SCAN", "program": "our DFT code", "energy_above_hull_meV_per_atom": 0, "magnetic_order": "none"}, "notes_on_the_results": {"notes": ["Charges from +3 to −1 were calculated, in a supercell of 100 atoms whose images lie 10.1 Å apart. There, at one mean-value k-point, away from Γ, VASP relaxed 18 defect structures with PBEsol, and then, with r²SCAN, the best at each charge that the defect held. A relaxation stops, often at its first step in the second functional, once it is predicted to gain under 4 meV more in the first or 8 meV in the second, and that gain is counted. One that runs out of steps may have up to 50 meV left. The size correction (after Kumagai and Oba) uses a static permittivity of 15 to 23 by axis. Of three sites it is on the one that is lowest at a charge of −1, by 0.03 and 0.48 eV in PBEsol. Its other charges were started only there, and on another site its levels may differ. Of the five sites that O has, only three were calculated.", "VASP then ran HSE06 on five of the defect's structures and on the perfect cell, with the atoms held. Those are the states that were stable in r²SCAN or might become so, and the hybrid hasn't tested any other charge. The valence-band top is the perfect cell's highest level, moved by r²SCAN's step from its k-point to the true top, and the gap of 5.1 eV is HSE06's by our DFT code. These values leave out spin–orbit coupling, which narrows the ground state's gap by 0.07 eV.", "The study in r²SCAN has these doubts. The closed shell at a charge of +1 came out unstable beside a stable open one, from whose structure it wasn't started. So a lower form or spin of it may have been missed, and its energy and levels aren't settled. The hybrid ran only on its structures, so a level beside a charge of +1 isn't settled here either.", "As the Fermi level rises through the gap, the defect's charge seems to go from +3 to +2, then −1. (+3/+2) lies 1.07 eV above the valence-band top and 3.99 eV below the conduction-band bottom. (+2/−1) isn't settled, and came out 1.83 eV above the valence-band top and 3.23 eV below the conduction-band bottom. It takes more than one electron at once (negative U), and there the charge +1 lies 0.19 eV higher and 0 lies 0.28 eV higher.", "Counting from the valence-band top, the study from r²SCAN's energies, in the same gap, has (+3/+2) at 1.05 eV; (+2/−1) at 1.76 eV. Not all of that study's levels are settled.", "At a charge of −1, it has 1 W at 1.76 Å and 5 Li at 2.06 to 2.17 Å, where O had 1 W at 1.85 Å and 5 Li at 2.03 to 2.24 Å. At a charge of +2, with one unpaired electron and 61% of the atoms' spin on one N, it has 1 O at 1.40 Å, 1 Li at 1.89 Å and 1 W at 2.00 Å, where O had 1 W at 1.85 Å and 5 Li at 2.03 to 2.24 Å (of which 4 Li are now 2.34 to 2.94 Å away), and lies 0.8 Å off the site. At a charge of +3, it has 1 O at 1.25 Å, 1 Li at 1.87 Å and 1 W at 2.05 Å, where O had 1 W at 1.85 Å and 5 Li at 2.03 to 2.24 Å (of which 4 Li are now 2.94 to 3.73 Å away), and lies 1.6 Å off the site.", "At a charge of +3, HSE06 leaves a force of 1.1 eV/Å, net of any in the perfect cell, on an atom, so that state might gain up to some tenths of an eV by relaxing.", "No charge more positive than +3 was calculated, though it may reach one, so a level may be missing. Only the nearest neighbours are listed, so longer bonds may be left out.", "In the study in r²SCAN, the last hole at a charge of +3 is bound hardly more deeply, if at all, than one that traps itself in the perfect crystal, which gains 0.96 eV with its self-interaction avoided. So it may belong or pass to the host, and that charge may not be stable. In such a compound of W, HSE06's gap may be too wide as well as too narrow, and the levels' depths err with it.", "The remaining notes are on the crystal's structure and ground state.", "Learned potentials relaxed some other structures of this formula and put them higher, and DFT didn't calculate them, so one may still be lower."], "on_the_method": {"known_error": "Only two deep acceptors' levels were checked, which were 0.06 and 0.13 eV deeper than measured."}}, "run_times": {"this_property": ["Our DFT code, r²SCAN single point (20 atoms, 72 k-points): 14 s on 4 vCPUs (AMD EPYC).", "Our DFT code, HSE06 single point with band energies (20 atoms, 40 k-points, bands at 7 k-points): 95 s on 16 vCPUs (AMD EPYC).", "Our DFT code, r²SCAN single point with band energies (20 atoms, 120 k-points, bands at 4 k-points): 5 s on 16 vCPUs (AMD EPYC).", "Our DFT code, r²SCAN DFPT Γ-point phonons, permittivity and Born charges with their ground state (20 atoms, 72 k-points, further k-points of its own for the field's response): 46 s on 16 vCPUs (AMD EPYC).", "pydefect, finite-size charge corrections, 23 runs: 2 to 3 s each on 4 vCPUs, summing to 50 s.", "Its runs, timed or not, include those on the perfect crystal, and the semilocal search for the defect's structures."]}}